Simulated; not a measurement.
{"film": "amorphous In–Zn oxide (In:Zn = 1:1)", "defect": "one added H", "method": "Plane-wave PAW DFT in VASP 6.6.1, with the potentials In_d, Ga_d_GW, Zn, O and H, at 450 eV, in a periodic amorphous cell of about 72 metal atoms, made self-consistent at the one k-point (¼, ¼, ¼). Each run begins with a rough one in PBEsol, which in a charged cell gives a BRMIX warning, as it starts from neutral atoms. Every run is a single point at a structure that r²SCAN relaxed in our DFT code, in a cell that a learned potential had quenched. A defect's structure is a minimum from a search about one site. It needn't be the lowest there, nor its charge the stable one. The cell has one defect for about 100 O, and a uniform background cancels any charge. Its O are matched to the perfect film's by the least movement, which also names any vacant site, and a distance from the defect is from the nearest of that site and its H. r²SCAN and LAK are meta-GGAs, and HSE06 is a screened hybrid. A quadrupole coupling, as NMR sees it, is C_Q = eQV_zz/h, where V_zz is the largest principal value in size of the electric field gradient at the nucleus, with the atoms at rest and no spin. η is that tensor's asymmetry, from 0 to 1, and near 1 the sign of C_Q means little. Q is 2.85783 for ²H, −25.58 for ¹⁷O, 772 for ¹¹⁵In, 107 for ⁷¹Ga and 122 for ⁶⁷Zn, in mb (Pyykkö, Mol. Phys. 116, 1328, 2018), the last good to 8%. The cores are frozen, so their polarisation is left out. The atoms described are any H, any hydroxyl's O, the nearest metal to any H on metal and, where electrons are trapped, the nearby metal or pair of metals whose spheres gain most s electrons in r²SCAN. Beside an H, those must also match the metals that hold the electrons in our DFT code. If that leaves no O or no metal, the most changed one is added, which is that within 4 Å whose 1s level the defect moves most, up or down. In, Ga and Zn count as bonded to O within 2.65, 2.35 and 2.5 Å, and to H within 2.45, 2.2 and 2.25, and H to O within 1.3.", "film's_making": "The film is modelled by 7 cubic, periodic and stoichiometric cells of 162 atoms, with no surface and no hydrogen of their own. A learned potential cooled each from a melt, at 10 K/ps from 1,900 to 700 K, at no pressure. 5 more of this film's cells were dropped for beginning to crystallise. r²SCAN relaxed the cells to zero pressure, though a cube keeps a shear stress of about 1 GPa, and aged them: it put a vacancy (neutral, and +2) or a proton at each O, or a hydride beside each metal atom, relaxed, undid that and relaxed again, and kept any form that was over 0.04 eV lower with no O–O or metal–metal bond. A wider search can still find lower ones. A sputtered or ALD film isn't made so, and its structure may differ.", "known_errors": "Against PySCF's r²SCAN with all electrons in 11 small molecules, the gradients at In, Ga and Zn were on average 10 to 12% too small with the usual potentials, and 2 to 4% with semicore ones, which free the next s and p shells. With either they were about 4% too small at O, and 3% too large at H. In four cells of amorphous InGaZnO₄, semicore potentials raised In's by 10%, Ga's by 9% and Zn's by 4%. No value here is corrected for that. In five defects' cells with the usual potentials, a cutoff of 600 eV or four k-points moved an element's in r²SCAN by under 1% on average. No larger cell was tried, and no second code has repeated a film.", "lab_check": "Against seven measured couplings of Zn, Ga and O in crystalline oxides and hydroxides, r²SCAN's median miss was 20%, which misses our bar of 15%, LAK's 20% and HSE06's 18%. r²SCAN's were 20 to 26% too small at three Ga, 43% at the one Zn, and up to 17% too large at three O. With semicore potentials, which we tried afterwards, its median miss was 18%. We found none at In or H, or in a film.", "series": "Quadrupole couplings: added H atoms in amorphous In–Zn oxide (In:Zn = 1:1)", "cell": {"name": "cell 7, site 151", "atoms_with_no_defect": "In36 Zn36 O90", "side_Å": 12.81, "film's_density_g/cm³": 6.32}, "charge": "+1", "hydrogen_is": "a hydroxyl", "atoms_within_4_Å_of_the_defect_or_described_below,_by_their_numbers_in_this_cell,_xyz_in_Å": "H 162: 0.00 0.00 0.00; O 137: -0.23 0.20 0.93; O 145: -0.88 0.00 -1.61; In 27: -2.36 -0.23 -0.11; Zn 46: 0.45 2.11 1.05; In 31: 0.90 -1.17 2.26; O 107: 1.81 0.63 -1.95; Zn 47: 2.66 0.58 -0.28; In 20: 0.84 -1.17 -2.33; O 159: 2.53 -0.94 0.97; Zn 39: 0.29 1.69 -2.46; O 149: -2.60 1.84 0.20; O 129: 1.32 -2.84 -1.10; O 151: 2.41 2.20 1.02; O 155: 0.01 -3.07 1.53; O 84: 0.42 3.40 -0.39; Zn 44: -1.41 3.10 -0.76; O 118: -2.90 -1.95 0.89; O 156: -0.66 2.55 2.60; Zn 36: -0.26 -3.77 -0.30; Zn 53: -2.16 -0.62 -3.09; O 83: -0.97 -1.12 3.54; O 105: 1.77 0.49 3.47; Zn 56: 2.71 -2.83 0.36", "nuclei": [{"nucleus": "²H of atom 162", "is": "a hydroxyl's H", "neighbours_(and_how_many_O_each_metal_has)": "nearest O at 0.980 and 1.84 Å; its O has Zn at 2.03 Å (4 O), In at 2.22 Å (6 O), In at 2.41 Å (5 O)", "C_Q_MHz": {"r²SCAN": 0.252, "LAK": 0.251, "HSE06": 0.253}, "η": {"r²SCAN": 0.04, "LAK": 0.04, "HSE06": 0.04}}, {"nucleus": "¹⁷O of atom 137", "is": "a hydroxyl's O", "neighbours_(and_how_many_O_each_metal_has)": "Zn at 2.03 Å (4 O), In at 2.22 Å (6 O), In at 2.41 Å (5 O); H at 0.980 Å", "from_the_defect_Å": 0.98, "in_the_perfect_film": "Zn at 1.92 Å (4 O), In at 2.09 Å (6 O), In at 2.13 Å (5 O)", "moved_from_there_Å": 0.11, "in_the_perfect_film_in_r²SCAN": {"C_Q_MHz": 5.26, "η": 0.16}, "C_Q_MHz": {"r²SCAN": -4.72, "LAK": -5.09, "HSE06": -4.72}, "η": {"r²SCAN": 0.39, "LAK": 0.36, "HSE06": 0.36}}, {"nucleus": "¹¹⁵In of atom 27", "is": "the most changed metal within 4 Å", "neighbours": "O at 2.05, 2.11, 2.12, 2.22 and 2.41 Å; nearest metal Zn at 3.01 Å", "from_the_defect_Å": 2.38, "in_the_perfect_film": "O at 2.09, 2.09, 2.13, 2.16 and 2.38 Å; nearest metal Zn at 3.07 Å", "moved_from_there_Å": 0.29, "in_the_perfect_film_in_r²SCAN": {"C_Q_MHz": -194, "η": 0.7}, "C_Q_MHz": {"r²SCAN": -266, "LAK": -264, "HSE06": -282}, "η": {"r²SCAN": 0.74, "LAK": 0.75, "HSE06": 0.74}}], "other_atoms_within_4_Å": {"columns": "the atom (and its neighbours), its distance from the defect in Å, C_Q in MHz in the perfect film in r²SCAN, the same here in r²SCAN, LAK and HSE06, and η here in r²SCAN", "rows": ["O 145 (In2Zn2) 1.84 -2.48 -2.57 -2.37 -2.80 0.70", "Zn 46 (4 O) 2.40 -21.0 18.1 18.4 18.4 0.83", "In 31 (6 O) 2.70 134 -133 -131 -143 0.15", "O 107 (InZn2) 2.74 1.99 2.19 2.03 2.31 0.18", "Zn 47 (4 O) 2.74 -21.9 -19.4 -19.7 -20.2 0.36", "In 20 (5 O) 2.74 230 201 198 212 0.51", "O 159 (InZn2) 2.87 -3.54 3.80 -3.60 4.00 0.98", "Zn 39 (5 O) 3.00 -30.3 -34.1 -34.8 -35.6 0.65", "O 149 (In3Zn) 3.19 -2.52 -2.94 -2.79 -3.10 0.87", "O 129 (InZn3) 3.32 2.19 2.11 1.99 2.28 0.80", "O 151 (InZn3) 3.42 2.79 2.51 -2.45 2.62 0.99", "O 155 (In3Zn) 3.43 -1.49 1.65 -1.44 1.85 0.93", "O 84 (InZn2) 3.45 -4.43 -4.17 -3.97 -4.38 0.40", "Zn 44 (4 O) 3.49 -13.1 -12.8 -13.0 -13.5 0.94", "O 118 (In2Zn) 3.61 4.25 4.46 4.08 4.71 0.69", "O 156 (In2Zn2) 3.71 -3.66 -3.62 -3.45 -3.79 0.34", "Zn 36 (4 O) 3.79 24.7 23.3 23.8 23.8 0.57", "Zn 53 (4 O) 3.82 10.3 15.0 15.5 15.3 0.34", "O 83 (In3Zn) 3.84 2.84 2.52 2.38 2.51 0.60", "O 105 (In3Zn) 3.92 2.16 2.10 2.00 2.23 0.75", "Zn 56 (4 O) 3.93 27.7 27.7 28.2 27.9 0.40"]}, "run_times": ["r²SCAN ground state, with core levels and field gradients, in VASP, 2 runs (162 to 163 atoms): 746 to 780 s each on 16 vCPUs (AMD EPYC).", "LAK ground state, with core levels and field gradients, in VASP (163 atoms): 740 s on 16 vCPUs (AMD EPYC).", "HSE06 ground state, with core levels and field gradients, in VASP (163 atoms): 2,408 s on 16 vCPUs (Intel Xeon)."]}